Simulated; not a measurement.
{"formula": "V6CrFe2", "space_group": "P-3m1", "property": "plasma frequency and Fermi velocity", "method": {"name": "r²SCAN", "program": "The DFT code and BoltzTraP2 26.3.1", "known_error": "In our tests on 28 metals, its plasma frequencies missed the measured ones by 13% in the median and were mostly too high, most of all in the magnets Fe and FeSn, at 1.7 and 2.6 times the measured."}, "notes": ["BoltzTraP2 interpolated the bands from 1598 irreducible k-points. The sums over the Fermi surface are at 300 K, without spin–orbit coupling. The plasma frequency is Drude's, unscreened. All electrons are taken to have one mean free path λ, which isn't calculated. Correlations that make electrons heavier are left out.", "These are the figures of the magnetic order that is given, and can change much with that order.", "The remaining notes are on the crystal's structure and ground state.", "r²SCAN puts the magnetic metals Cr, Fe and Co too low in energy beside many of their compounds, so one that has been made can seem unstable, most of all where that element is among its competing phases.", "r²SCAN can give a metal moments that are too large, or that the real one lacks, and can choose the wrong order."], "structure": {"cell": {"a": 4.1, "c": 7.78}, "sites": [["V", "2c", 0, 0, 0.336], ["V", "2d", "1/3", "2/3", 0.1115], ["V", "2d", "1/3", "2/3", 0.7707], ["Cr", "1a", 0, 0, 0], ["Fe", "2d", "1/3", "2/3", 0.4482]], "relaxed_in": "r²SCAN", "starting_structure": "a calculated one from the Alexandria database"}, "values": {"plasma_frequency_eV": 3.9, "rms_fermi_velocity_1e5_m_per_s": 3.06, "resistivity_times_mean_free_path_1e-16_ohm_m2": 10.9, "lowest_plasma_frequency_eV": 3.75, "highest_plasma_frequency_eV": 3.97, "resistivity_times_mean_free_path_along_best_axis_1e-16_ohm_m2": 10.5, "resistivity_times_mean_free_path_along_worst_axis_1e-16_ohm_m2": 12.0, "spin_polarisation_of_current_percent": -23}, "ground_state": {"method": "r²SCAN", "program": "dft", "energy_above_hull_meV_per_atom": 54, "magnetic_order": "ferrimagnetic"}, "notes_on_the_results": {"notes": ["The plasma frequency is 3.97 eV in the ab plane and 3.75 along c, with a root mean square of 3.90.", "The resistivity times λ is 10.5 × 10⁻¹⁶ Ω m² in the ab plane and 12.0 along c, with a harmonic mean of 10.9.", "The mean plasma frequency is 2.42 eV for the majority spin and 3.06 eV for the minority spin, which add in squares. In these sums the two spins have 0.44 and 0.34 states per eV and atom, with root-mean-square velocities of 2.52 and 3.64 × 10⁵ m/s. With one relaxation time, the current's spin polarisation is 23%, in favour of the minority spin."]}, "run_times": {"this_property": ["r²SCAN single point with band energies, 9 runs (9 atoms, 972 k-points, spin-polarised): from 16 s (bands at 533 k-points) to 50 s (bands at 234 k-points) on 16 vCPUs, summing to 4.0 min.", "BoltzTraP2, band interpolation and Boltzmann transport, 4 runs (9 atoms): from 6 s (13 bands, 84 irreducible k-points) to 26 s (15 bands, 1,598 irreducible k-points) on 4 vCPUs (AMD EPYC), summing to 47 s.", "Together these used 68 vCPU-minutes."]}}